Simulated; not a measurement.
{"formula": "Sr2InSbO6", "space_group": "C2/m", "property": "effective masses", "method": {"name": "r²SCAN without spin–orbit coupling or phonons, as the bare bands' conductivity masses, averaged over each edge's carriers at 300 K", "program": "The DFT code and BoltzTraP2 26.3.1", "known_error": "In our tests against HSE06 with spin–orbit coupling, r²SCAN's mean masses were 8% off for the electrons of 12 semiconductors and 13% off for the holes of nine, which were mostly too light."}, "notes": ["A carrier's mass is the harmonic mean over directions.", "The distance to the next band is the least at one k-point, among the states within 0.1 eV of the edge.", "Coordinates of k are in the reciprocal axes of the conventional cell.", "The remaining notes are on the crystal's structure and ground state.", "The gap in r²SCAN is typically 20 to 30% too narrow, by our tests."], "values": {"electron_mass_mₑ": 0.35, "electron_masses_by_direction_mₑ": {"along b": 0.32, "at 13° from the normal to the bc plane": 0.36, "at 13° from c": 0.38}, "electron_density_of_states_mass_mₑ": 0.35, "effective_density_of_conduction_states_at_300_K_per_cm3": 5.1e+18, "conduction_bottom_at": "Γ", "distance_to_the_next_conduction_band_eV": 3.77, "hole_mass_mₑ": 2.0, "hole_masses_by_direction_mₑ": {"along b": 1.5, "at 2° from c": 1.9, "at 2° from the normal to the bc plane": 3.2}, "hole_density_of_states_mass_mₑ": 4.5, "effective_density_of_valence_states_at_300_K_per_cm3": 2.4e+20, "valence_top_at": "zone-boundary point k = (0.5, 0.5, −0.5)", "distance_to_the_next_valence_band_eV": 0.13}, "structure": {"cell": {"a": 9.905, "b": 5.73, "c": 5.787, "beta": 125.36}, "sites": [["Sr", "4i", 0.249, 0, 0.741], ["In", "2a", 0, 0, 0], ["Sb", "2d", 0, 0.5, 0.5], ["O", "4i", 0.2608, 0, 0.1845], ["O", "8j", 0.0422, 0.258, 0.3039]], "relaxed_in": "r²SCAN", "starting_structure": "a calculated one from the Alexandria database"}, "ground_state": {"method": "r²SCAN", "program": "dft", "energy_above_hull_meV_per_atom": 0, "magnetic_order": "none"}, "run_times": {"this_property": ["r²SCAN single point with band energies (10 atoms, 4×4×4 k-mesh, bands at 100 k-points): 13 s on 4 vCPUs (AMD EPYC).", "r²SCAN single point with band energies, 4 runs (10 atoms, 4×4×4 k-mesh): from 6 s (bands at 259 k-points) to 8 s (bands at 320 k-points) on 16 vCPUs (AMD EPYC), summing to 28 s.", "BoltzTraP2, band interpolation and Boltzmann transport (10 atoms, 5 bands, 619 irreducible k-points): 8 s on 4 vCPUs (Intel Xeon).", "Together these used 8.9 vCPU-minutes."]}}